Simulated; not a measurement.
{"formula": "Nb6RhGa", "space_group": "Pm-3", "property": "orbital make-up of the electronic states", "method": {"name": "r²SCAN, with Löwdin's projections of the states", "program": "our DFT code", "known_error": "In our tests on 61 crystals, our DFT code and VASP agreed within 0.05 eV on a centre and 1 point on a share nine times in ten, but another choice of orbitals often changes a share by 10 to 60% of itself, and typically moves a centre by 0.1 eV, or by 0.3 for an early metal's d and 0.7 for a metal's p."}, "notes": ["Our DFT code projects the states on free atoms' orbitals, made orthogonal by Löwdin's method, and our own script averages over energy, so counts and shares are approximate.", "A shell's centre is the mean energy of the middle 80% of its filled states, over all its element's atoms, and its marks are the means around their 10% and 90% points. Its count includes its share of the bonds, so a formally empty shell has one too.", "Energies are from the Fermi level, and states are counted down to −12 eV, or −17 for Nb 4d, Ga 4s and Ga 4p. A shell may have gaps between its marks, so its centre is a mean and needn't be a level. Weight in a distant band can pull a mark far out, and the centre too.", "Densities of states are of both spins, and are converged to about 5%, except beside narrow peaks and in dips. Those at the Fermi level are averaged over about 0.1 eV, so beside a steep edge they take in its tail.", "The rest of the states lies in shells that aren't named, such as most elements' outer s, or in no orbital, as between the atoms. Most metals' empty p shells aren't projected on, so their neighbours' counts and shares take in part of that weight."], "structure": {"cell": {"a": 5.153}, "sites": [["Nb", "6f", 0.2458, 0, 0.5], ["Rh", "1a", 0, 0, 0], ["Ga", "1b", 0.5, 0.5, 0.5]], "relaxed_in": "r²SCAN", "starting_structure": "a calculated one from the Alexandria database"}, "values": {"filled_shells": {"Nb 4d": {"electrons_per_atom": 4.2, "centre_eV": -2.23, "lower_mark_eV": -4.3, "upper_mark_eV": -0.6}, "Rh 4d": {"electrons_per_atom": 8.1, "centre_eV": -3.42, "lower_mark_eV": -4.4, "upper_mark_eV": -1.7}, "Ga 4s": {"electrons_per_atom": 1.0, "centre_eV": -7.34, "lower_mark_eV": -8.0, "upper_mark_eV": -3.7}, "Ga 4p": {"electrons_per_atom": 2.3, "centre_eV": -3.02, "lower_mark_eV": -4.8, "upper_mark_eV": -1.2}}, "states_at_the_fermi_level_per_eV_per_atom": 1.08, "mean_states_per_eV_per_atom_in_ranges_from_the_fermi_level": {"−1.5 to 0 eV": 0.85, "−0.3 to 0 eV": 0.75, "0 to 0.3 eV": 1.5, "0 to 1.5 eV": 0.8}, "shares_at_the_fermi_level_percent": {"Nb 4d": 81, "Rh 4d": 7, "Ga 4p": 2, "Ga 4s": 1, "the rest": 9}, "states_at_the_fermi_level_per_eV_per_atom_of_its_element": {"Nb 4d": 1.17, "Rh 4d": 0.62, "Ga 4s": 0.044, "Ga 4p": 0.2}}, "ground_state": {"method": "r²SCAN", "program": "our DFT code", "energy_above_hull_meV_per_atom": 17, "magnetic_order": "none"}, "notes_on_the_results": {"notes": ["Within 1.5 eV of the Fermi level the density of states, per eV and atom and averaged over about 0.1 eV, is highest (1.61) at +0.15 eV. It stays above half of that from −0.13 to +0.58 eV. Within 1.5 eV of the Fermi level it is lowest (0.31) at +1.25 eV."]}, "run_times": {"this_property": ["Our DFT code, r²SCAN single point with density of states (8 atoms, 7×7×7 k-mesh, 13×13×13 k-mesh for the density of states): 30 s on 4 vCPUs (AMD EPYC)."]}}